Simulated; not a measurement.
{"material": "amorphous C₈₁H₁₉ at 2.819 g/cm³", "family": "covalent amorphous films", "design": {"base": "C", "second": "H", "second_percent": 19, "third": null, "third_percent": 0, "fourth": null, "fourth_percent": 0, "packing": 92}, "nominal_atomic_percent": {"C": 81.0, "H": 19.0}, "method": "One cell of this glass, which learned potentials quenched from the melt and DFT then relaxed. One cell's values scatter about the glass's. Springs hindered gas molecules from forming while it was hot, and where there is Si they also hinder any O from bonding to C or H. The density is an input. So fast a quench leaves far more dangling bonds than a real film has, and the composition may really crystallise or unmix. VASP then calculated the cells in r²SCAN+rVV10 at one k-point, without spin. A cell counts as relaxed if no force is over 0.15 eV/Å. A learned potential proposes how the ions follow a strain or a field, and directions in which it slides are pinned. That can leave one cell's modulus a fifth too high. The moduli are Voigt's averages, an upper bound. Neighbours are counted within 0.4 Å of the sum of their covalent radii but not across four-membered rings, and their means are over the atoms other than hydrogen. The mean bond length averages each kind of bond's median, and leaves out bonds to hydrogen. The formation energy is from the elements' crystals and molecules, whose runs had their own cutoff and k-meshes, with no correction. The electrons' responses are plain r²SCAN's. The spectrum is of independent electrons on a finer mesh, with the empty bands raised by HSE06's shift. The index is at 633 nm, from ε∞ in a finite field, with that spectrum's dispersion. A defect's absorption can pull a cell's index below √ε∞.", "check_against_measurements": {"summary": "Against measurements on deposited films, at their measured densities, this method's mean error, and its root-mean-square error in a change, were: Young's modulus 15% high and 31% (9 cases, and 4 with no value); index 31% high and 76% (10 cases, and 7 with no value); dielectric constant κ 4% low and 23% (13 cases, and 1 with no value). Over amorphous materials of all sorts, they were 1% high and 2% for 50 bond lengths, and 1% high and 13% for 53 coordination numbers. The index did no better than predicting no change. No formation energy or thermal conductivity was compared.", "properties": {"Young's modulus": {"bar": "missed, with an error in a change of 31%, against a bar of 22% and 143% for predicting no change", "least_change_taken_as_resolved": "37%"}, "dielectric constant κ": {"bar": "missed, with an error in a change of 23%, against a bar of 15% and 40% for predicting no change", "least_change_taken_as_resolved": "27%"}, "mean bond length": {"bar": "missed, with an error in a change of 2.7% among films, against a bar of 2% and 22% for predicting no change", "least_change_taken_as_resolved": "4%"}, "mean coordination number": {"bar": "missed, with an error in a change of 13% (15% among films), against a bar of 10% and 69% for predicting no change", "least_change_taken_as_resolved": "17%"}}, "failed": {"refractive index": "an error in a change of 76%, against a bar of 3.5% and 18% for predicting no change"}}, "atoms_in_the_cell": {"C": 94, "H": 22}, "density_g_per_cm3": 2.819, "youngs_modulus_gpa": 568.375, "mean_coordination": 3.638, "mean_bond_length_angstrom": 1.497, "formation_energy_ev_per_atom": 0.4, "pressure_gpa": 20.671, "bulk_modulus_gpa": 323.049, "shear_modulus_gpa": 235.495, "failures": [], "structure_from_the_learned_potential": {"cubic_cell_side_angstrom": 8.786, "positions_angstrom": {"C": [[6.885, 8.219, 0.544], [7.174, 1.978, 0.246], [0.413, 2.824, 2.736], [4.685, 2.386, 5.13], [3.972, 3.485, 5.749], [3.118, 2.448, 2.26], [8.324, 6.258, 4.008], [0.97, 6.176, 7.78], [4.059, 1.164, 5.592], [1.811, 5.715, 3.922], [1.0, 0.412, 2.084], [0.914, 4.591, 1.012], [2.82, 5.176, 2.909], [7.676, 0.732, 0.832], [2.097, 1.395, 7.32], [0.201, 3.558, 5.113], [7.55, 8.271, 5.637], [5.156, 8.18, 2.412], [2.606, 7.957, 5.051], [4.491, 7.866, 6.675], [6.662, 6.583, 7.351], [5.691, 8.497, 8.478], [4.309, 6.244, 8.366], [6.968, 4.238, 0.834], [3.679, 5.334, 7.33], [6.388, 5.07, 7.433], [6.267, 7.639, 1.82], [7.718, 1.791, 6.197], [8.023, 4.519, 5.707], [0.535, 1.461, 3.055], [0.904, 2.135, 0.397], [1.457, 2.426, 7.983], [2.807, 7.804, 3.034], [0.735, 8.611, 8.361], [7.557, 7.117, 8.508], [5.943, 1.652, 3.109], [0.389, 3.168, 1.293], [3.737, 7.19, 5.617], [4.707, 5.154, 0.578], [0.269, 7.206, 8.657], [7.132, 2.768, 6.942], [2.592, 1.638, 6.057], [4.068, 5.942, 2.731], [4.85, 0.753, 2.609], [1.841, 7.238, 3.971], [4.743, 0.38, 6.552], [5.939, 0.726, 7.352], [7.729, 3.099, 0.786], [6.23, 2.144, 7.851], [6.925, 6.415, 3.547], [4.119, 3.736, 7.233], [4.212, 7.319, 3.191], [0.074, 5.527, 1.819], [7.411, 5.316, 1.532], [3.595, 3.059, 1.201], [5.155, 3.129, 8.165], [5.544, 2.649, 4.122], [1.885, 5.392, 5.502], [4.262, 4.805, 5.238], [4.443, 2.304, 0.352], [3.362, 5.75, 5.913], [0.411, 5.273, 3.315], [2.952, 4.231, 7.954], [0.365, 6.933, 1.389], [2.139, 0.059, 7.928], [1.539, 3.951, 5.933], [2.563, 3.007, 5.465], [5.458, 5.031, 4.677], [6.419, 6.192, 2.161], [8.26, 5.961, 5.513], [0.307, 7.557, 3.767], [0.821, 6.292, 6.235], [7.119, 0.541, 6.412], [7.078, 6.845, 5.893], [0.459, 0.774, 0.695], [5.287, 7.228, 7.735], [8.603, 2.131, 5.235], [5.058, 5.602, 1.915], [2.778, 0.588, 5.016], [0.373, 7.877, 2.332], [0.708, 4.793, 8.289], [6.025, 6.441, 4.693], [6.079, 3.946, 4.034], [0.312, 3.838, 3.654], [5.822, 4.385, 8.719], [3.338, 4.363, 0.648], [4.843, 7.367, 4.552], [8.495, 8.583, 4.633], [2.507, 0.127, 2.292], [1.571, 3.836, 7.512], [2.31, 5.071, 1.434], [3.533, 1.095, 2.406], [0.091, 1.121, 4.328], [7.266, 4.122, 6.746]], "H": [[5.161, 1.75, 0.933], [2.021, 6.388, 7.923], [6.878, 4.079, 3.336], [2.479, 2.909, 4.397], [6.716, 0.993, 3.506], [2.435, 1.044, 4.119], [7.557, 0.867, 1.903], [3.852, 1.581, 8.576], [6.413, 2.233, 2.321], [2.282, 6.117, 1.125], [2.491, 8.11, 7.232], [5.23, 8.369, 4.642], [2.797, 0.029, 0.02], [3.155, 4.209, 3.235], [0.116, 0.17, 7.536], [4.836, 0.045, 0.26], [5.575, 5.038, 6.728], [7.397, 6.236, 0.372], [1.031, 7.34, 6.044], [3.546, 6.866, 0.05], [8.467, 4.552, 8.097], [2.304, 2.827, 2.825]]}}, "structure_relaxed_by_dft": {"cubic_cell_side_angstrom": 8.786, "positions_angstrom": {"C": [[6.918, 8.188, 0.623], [7.182, 1.95, 0.296], [0.461, 2.807, 2.719], [4.767, 2.429, 5.174], [3.988, 3.52, 5.746], [3.166, 2.462, 2.278], [8.292, 6.274, 3.948], [0.931, 6.153, 7.737], [4.091, 1.187, 5.599], [1.774, 5.707, 3.908], [1.051, 0.396, 2.076], [0.89, 4.576, 0.987], [2.784, 5.188, 2.877], [7.707, 0.707, 0.872], [2.078, 1.391, 7.29], [0.183, 3.542, 5.084], [7.555, 8.256, 5.631], [5.217, 8.219, 2.539], [2.641, 8.0, 4.923], [4.465, 7.881, 6.703], [6.647, 6.576, 7.343], [5.688, 8.452, 8.559], [4.288, 6.229, 8.365], [6.961, 4.215, 0.821], [3.681, 5.321, 7.306], [6.382, 5.045, 7.434], [6.44, 7.615, 2.065], [7.718, 1.764, 6.187], [7.763, 4.409, 5.456], [0.569, 1.438, 3.041], [0.904, 2.12, 0.384], [1.424, 2.416, 7.956], [2.835, 7.859, 3.23], [0.723, 8.597, 8.341], [7.55, 7.107, 8.526], [6.028, 1.756, 3.159], [0.389, 3.156, 1.283], [3.733, 7.213, 5.598], [4.673, 5.124, 0.565], [0.268, 7.186, 8.637], [7.139, 2.754, 6.965], [2.602, 1.673, 6.043], [4.05, 5.943, 2.718], [4.942, 0.769, 2.738], [1.771, 7.216, 3.979], [4.747, 0.392, 6.594], [5.958, 0.7, 7.408], [7.738, 3.077, 0.792], [6.253, 2.117, 7.902], [6.889, 6.593, 3.44], [4.129, 3.756, 7.222], [4.222, 7.296, 3.204], [0.05, 5.505, 1.806], [7.382, 5.261, 1.555], [3.576, 3.046, 1.181], [5.157, 3.097, 8.172], [5.769, 2.679, 4.32], [1.851, 5.388, 5.475], [4.283, 4.837, 5.187], [4.403, 2.267, 0.334], [3.337, 5.764, 5.883], [0.38, 5.263, 3.286], [2.937, 4.218, 7.932], [0.378, 6.911, 1.366], [2.106, 0.026, 7.849], [1.499, 3.951, 5.91], [2.576, 3.036, 5.452], [5.504, 5.113, 4.739], [6.354, 6.112, 2.14], [8.171, 5.904, 5.433], [0.291, 7.54, 3.745], [0.736, 6.228, 6.184], [7.13, 0.521, 6.43], [7.06, 6.846, 5.865], [0.479, 0.744, 0.698], [5.276, 7.215, 7.761], [8.599, 2.098, 5.219], [5.023, 5.56, 1.905], [2.822, 0.644, 5.008], [0.433, 7.853, 2.309], [0.685, 4.776, 8.263], [6.019, 6.517, 4.687], [6.463, 4.047, 4.392], [0.331, 3.82, 3.626], [5.803, 4.359, 8.709], [3.314, 4.35, 0.622], [4.852, 7.394, 4.574], [8.479, 8.573, 4.614], [2.554, 0.165, 2.358], [1.556, 3.829, 7.488], [2.281, 5.068, 1.405], [3.557, 1.102, 2.47], [0.098, 1.094, 4.308], [7.222, 4.064, 6.748]], "H": [[5.079, 1.671, 0.927], [1.986, 6.371, 7.837], [6.884, 4.22, 3.403], [2.487, 2.936, 4.384], [6.904, 1.148, 3.377], [2.54, 1.146, 4.111], [7.595, 0.861, 1.938], [3.806, 1.569, 8.528], [6.308, 2.432, 2.351], [2.252, 6.11, 1.075], [2.349, 8.106, 7.076], [5.192, 8.408, 4.677], [2.83, 8.706, 8.667], [3.138, 4.23, 3.221], [0.074, 0.164, 7.543], [4.828, 0.002, 0.341], [5.553, 5.046, 6.745], [7.356, 6.225, 0.343], [0.886, 7.282, 5.987], [3.514, 6.852, 0.039], [8.443, 4.526, 8.057], [2.361, 2.836, 2.868]]}}, "run_times": ["melt and quenches on learned NEPs in LAMMPS, and an anneal on PET-MAD-S 1.6, 6 runs (115 to 116 atoms): 7,955 to 9,206 s each on 4 vCPUs (AMD EPYC).", "r²SCAN+rVV10 relaxation in VASP, 6 runs (115 to 116 atoms): 305 to 1,058 s each on 16 vCPUs (AMD EPYC, Intel Xeon).", "a step, with no result, 4 runs: 44 to 72 s each on 16 vCPUs (AMD EPYC, Intel Xeon).", "r²SCAN+rVV10 elastic constants in VASP, 6 runs (115 to 116 atoms): 453 to 1,225 s each on 16 vCPUs (AMD EPYC, Intel Xeon).", "HSE06 levels in VASP, 4 runs (115 to 116 atoms): 72 to 465 s each on 16 vCPUs (AMD EPYC).", "r²SCAN optical spectrum in VASP, 4 runs (115 to 116 atoms): 251 to 660 s each on 16 vCPUs (AMD EPYC, Intel Xeon)."]}